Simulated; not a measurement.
{"formula": "KRuRhAs2", "space_group": "I-4m2", "property": "relaxed structure and formation energy", "method": {"name": "r²SCAN", "program": "dft", "known_error": "On compounds other than oxides and halides in our tests, it missed measured formation enthalpies by 0.06 eV per atom and volumes by 1.6% on average. Its competing phases and elements may have used any of our builds. Put on one zero, their energies agreed within 0.13 meV per atom in nine of ten, but about one magnetic run in fifty ended in another state."}, "notes": ["A learned potential took the relaxation's first steps, and DFT finished it. No distortion of lower symmetry was looked for, except any that an order of spins or orbitals brings, so the crystal may be unstable against one.", "The hull is built from a list of measured and predicted phases of these elements, in the same method. Most of those were relaxed by a learned potential and then loosely by DFT, which in a few left the potential's cell as it was.", "In our tests the cohesive energies of 22 transition metals missed by 0.4 eV per atom on average, and a compound carries its elements' errors in proportion.", "The states at the Fermi level are averaged over about 0.1 eV.", "Our list of phases has no other structure of this formula, so none was compared."], "values": {"formation_energy_eV_per_atom": -0.649, "energy_above_hull_meV_per_atom": 0, "cohesive_energy_eV_per_atom": 4.31, "band_gap_eV": 0.0, "states_at_fermi_level_per_eV_per_atom": 0.27, "unenhanced_sommerfeld_coefficient_mJ_per_K2_per_mol_of_atoms": 0.64, "density_g_per_cm3": 6.01, "volume_Å3_per_atom": 21.72, "magnetic_order": "none", "dimensions_of_bonding": 3, "is_polar": false, "nearest_neighbours_Å": {"Rh–As": 2.42, "Ru–As": 2.42, "K–As": 3.49}, "neighbours": {"K": "8 As at 3.49 Å [KAs₈ cube]", "Ru": "4 As at 2.42 Å and 4 Rh at 2.85 Å [RuAs₄ tetrahedron]", "Rh": "4 As at 2.42 Å and 4 Ru at 2.85 Å [RhAs₄ tetrahedron]", "As": "2 Ru at 2.42 Å, 2 Rh at 2.42 Å and 4 K at 3.49 Å"}, "shortest_distances_of_other_pairs_Å": {"K–Ru": 3.9, "K–Rh": 3.9}, "lowest_mixture_of_other_formulas": [{"formula": "KRh2As2", "space_group": "I4/mmm", "share_of_atoms": 0.5, "formation_energy_eV_per_atom": -0.708, "structure_is_from": "the Materials Project"}, {"formula": "KRu2As2", "space_group": "I4/mmm", "share_of_atoms": 0.5, "formation_energy_eV_per_atom": -0.485, "structure_is_from": "the Materials Project"}], "energy_above_that_mixture_meV_per_atom": -52}, "structure": {"cell": {"a": 4.037, "c": 13.329}, "sites": [["K", "2a", 0, 0, 0], ["Ru", "2c", 0, 0.5, 0.25], ["Rh", "2d", 0, 0.5, 0.75], ["As", "4e", 0, 0, 0.3495]], "relaxed_in": "r²SCAN", "before_relaxation": {"source": "a calculated one from the Open Quantum Materials Database", "space_group": "I-4m2", "cell": {"a": 4.079, "c": 13.45}, "sites": [["K", "2a", 0, 0, 0], ["Ru", "2c", 0, 0.5, 0.25], ["Rh", "2d", 0, 0.5, 0.75], ["As", "4e", 0, 0, 0.3496]]}}, "notes_on_the_results": {"notes": ["Through its 4 As, Ru shares edges with 4 Rh, and corners with 4 Ru (Ru–As–Ru 113°). Through its 4 As, Rh shares edges with 4 Ru, and corners with 4 Rh (Rh–As–Rh 113°). That count leaves out K.", "The formation energy is relative to bcc K, hcp Ru, fcc Rh and black As (not its usual form).", "The relaxed crystal is itself among the listed phases, one from Alexandria.", "No lower state came from starting with parallel spins.", "Its electrons could fill whole bands, but these overlap the next by at least 1.16 eV."]}, "run_times": {"relaxation_and_ground_state": ["The learned potential PET-MAD, first guess at the structure, which DFT may not use (5 atoms): 11 s on 4 vCPUs (Intel Xeon).", "r²SCAN single point, 5 runs (5 atoms): from 9 s (288 k-points, light settings) to 18 s (800 k-points) on 4 vCPUs (Intel Xeon), summing to 70 s.", "r²SCAN relaxation (5 atoms, 400 k-points, 6 steps): 22 s on 4 vCPUs (Intel Xeon).", "r²SCAN single point with band energies (5 atoms, 400 k-points, bands at 184 k-points): 27 s on 4 vCPUs (Intel Xeon).", "Together these used 8.7 vCPU-minutes."]}}